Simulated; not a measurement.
{"material": "amorphous SiO₂/largely crystalline HfO₂ with an oxide layer of 50% Al and 50% Zr", "family": "dipole layers between amorphous silica and largely crystalline hafnia", "design": {"dopant": "Al", "codopant": "Zr", "share": 50}, "added_cations_1e14_per_cm2": {"Al": 3.63, "Zr": 3.63}, "method": "Learned potentials made this structure. NEP89 quenched the two films, and PET-MAD relaxed them, and then, with every mass set to 25 u, melted the middle of the stack at 5000 K, held it at 3200 K for 4.5 ps, cooled it to 1400 K in 9 ps and then to 100 K, and relaxed it. r²SCAN at 500 eV (PAW, Γ point, dipole correction) then relaxed it for up to 12 steps, towards 0.12 eV/Å. Atoms tagged 0 stayed where the potentials put them, and those tagged 2 moved as one body. The undoped stacks' and crystalline oxides' values were calculated beforehand in the DFT code, with the same PAW files. A threshold shift is the vacuum step of a blank, which is the same stack with a layer of HfO₂, less this stack's.", "check_against_measurements": "This method missed its check: for six elements, differences between mean shifts were 0.32 V off, where 0.25 was allowed and predicting no change gives 0.44. That supports a large change's direction, and not its size. The other quantities are unchecked. Measured with Al alone, in other stacks: +40 mV for each 10¹⁴/cm² (Suarez-Segovia et al., IEEE Electron Device Letters), and +0.12 V for 0.56 nm of its oxide (Zheng et al., IEEE Transactions on Electron Devices, 2022). No measured shift was compared for Zr.", "limits": "There is no silicon channel, gate metal or fixed charge, and the layer was put at the interface by hand. The potentials have no explicit long-range electrostatics. PET-MAD's energies favour large dipoles more than r²SCAN's do, so it probably exaggerates differences between layers. The slab's free faces can set its gap. The melt's height is fixed by an assumed volume for each oxide, which the added thickness mostly repeats.", "note": "This is one small glass. Its step scatters from glass to glass by 0.6 to 1.2 V, depending on the layer, so only the mean of many is a prediction. A state's shares are as the DFT code divides it among the atoms, and another division would give other shares.", "zero_of_the_shifts": "The blank only adds HfO₂ to HfO₂, which should shift nothing, yet its vacuum step lies 0.26 ± 0.05 V from that of the stack with no layer, for an unknown cause. So the zero of these shifts is unsure by about that much, and those from the blank were mostly more negative than the measured ones.", "threshold_shift_of_all_cells_V": {"mean": 0.092, "standard_error": 0.076, "cells": 128, "mean_from_the_stack_with_no_layer": 0.357}, "r2SCAN": {"vacuum_step_hafnia_less_silica_eV": -2.068, "slab_gap_eV": 4.213, "highest_filled_state_shares": {"Si": 0.02, "O": 0.95, "Hf": 0.01, "Zr": 0.02, "Al": 0.0}, "lowest_empty_state_shares": {"Si": 0.0, "O": 0.39, "Hf": 0.51, "Zr": 0.1, "Al": 0.0}, "threshold_shift_V": 0.29, "largest_force_left_eV_per_angstrom": 0.118, "dopants": {"Al": {"effective_coordination_number": 4.36, "oxygen_bond_angstrom": 1.819, "share_of_its_oxygens_on_Si": 0.33, "share_of_its_oxygens_on_Hf": 0.53}, "Zr": {"effective_coordination_number": 4.71, "oxygen_bond_angstrom": 2.049, "share_of_its_oxygens_on_Si": 0.22, "share_of_its_oxygens_on_Hf": 0.67}}, "Si_O_Si_bridges": 42, "oxygens_on_one_Si": 12, "O_O_bonds": 0}, "structure_from_the_learned_potentials": {"cell_angstrom": [10.5, 10.5, 29.0], "elements": "Si O O Si O O O O O O O O O O Si O O O O Si O Si O Si O O O Si O O Si O Si Si O O O O O Si O O Si Si Si Si Si O O O O O O Si Si O O O Si Si Si Si O O O O O O Si Si O O O O O Hf O O Hf Hf O O O Hf Hf O Hf O Hf O O Hf O O O O O O O O O O Hf Hf O Hf O Hf Hf Hf O O Hf O O O O O O O O Hf O O O O O O Hf O O Hf O Hf Hf O Hf O Hf Hf Hf O O O Zr O O O Al O Zr O Zr Al O O O Zr O Al O Al O O O O", "tags": "0110000011001011011111110101001001100110111010111110011011000011000001101222211212122212221112222212212111211111211122111211212112221111222121221111111111111111111111", "positions_angstrom": [[5.218, 5.362, 8.12], [1.36, 6.029, 11.491], [8.217, 3.696, 9.537], [4.324, 3.213, 6.231], [1.137, 1.319, 6.046], [6.629, 0.207, 6.249], [0.399, 10.289, 8.201], [4.559, 6.758, 7.561], [2.828, 4.705, 9.812], [5.42, 1.842, 12.962], [2.836, 3.386, 5.589], [2.194, 7.564, 6.777], [0.773, 8.046, 10.025], [7.838, 1.337, 8.366], [1.778, 3.476, 9.451], [9.463, 6.071, 10.226], [4.456, 1.588, 6.36], [9.22, 9.486, 10.039], [6.488, 7.328, 11.903], [1.516, 1.544, 11.863], [5.672, 5.733, 9.662], [4.593, 9.667, 9.52], [9.564, 10.293, 12.779], [3.057, 4.974, 14.105], [0.028, 6.51, 5.628], [2.72, 1.168, 12.864], [10.154, 7.907, 7.782], [0.104, 6.942, 11.045], [5.563, 3.87, 5.355], [4.366, 4.037, 7.653], [6.572, 2.464, 14.027], [4.326, 9.26, 6.408], [7.028, 4.199, 6.056], [9.435, 4.766, 9.247], [9.996, 7.626, 12.352], [3.38, 8.829, 8.773], [7.637, 2.713, 6.265], [5.607, 8.444, 9.835], [5.132, 9.352, 17.978], [1.472, 2.885, 6.325], [3.912, 6.821, 11.131], [6.526, 1.407, 15.269], [6.43, 8.664, 12.921], [0.607, 7.782, 6.458], [2.867, 5.581, 11.199], [0.201, 0.11, 6.579], [9.738, 0.072, 11.135], [1.434, 1.033, 15.592], [7.081, 6.778, 16.234], [0.365, 2.209, 12.809], [8.998, 1.458, 10.769], [1.792, 2.91, 7.917], [9.182, 0.542, 6.268], [5.468, 7.045, 10.649], [7.869, 2.116, 9.794], [9.522, 5.233, 7.678], [6.462, 1.852, 10.564], [2.093, 2.419, 10.62], [10.381, 8.952, 9.014], [7.81, 1.194, 6.764], [5.103, 0.162, 6.801], [3.623, 8.076, 7.347], [0.266, 3.961, 9.641], [0.849, 0.254, 11.073], [5.194, 0.178, 8.409], [0.514, 9.245, 5.744], [6.644, 5.122, 7.352], [0.252, 3.848, 5.852], [9.777, 5.136, 6.091], [5.686, 0.875, 11.62], [3.32, 4.738, 12.533], [8.309, 4.967, 5.369], [0.18, 9.926, 20.034], [5.374, 8.346, 21.821], [5.375, 5.627, 21.636], [1.877, 6.881, 23.218], [1.876, 5.628, 21.636], [7.344, 9.707, 16.699], [7.284, 3.02, 18.478], [5.372, 1.626, 23.21], [3.717, 6.802, 19.807], [3.622, 0.333, 23.574], [3.681, 9.587, 19.993], [7.123, 9.464, 22.106], [0.124, 4.218, 22.124], [1.871, 3.101, 21.828], [3.418, 8.173, 18.332], [7.12, 2.773, 23.644], [8.87, 1.626, 23.212], [8.873, 3.104, 21.831], [2.94, 3.577, 14.919], [3.46, 2.934, 18.216], [6.979, 9.755, 19.884], [7.123, 8.028, 23.64], [1.867, 0.377, 21.623], [8.878, 5.632, 21.642], [8.87, 0.379, 21.623], [1.876, 8.348, 21.82], [8.953, 8.105, 18.42], [0.121, 2.772, 23.645], [5.372, 0.375, 21.622], [6.065, 1.332, 18.42], [3.623, 4.216, 22.116], [3.074, 1.498, 14.761], [0.071, 4.925, 19.83], [5.337, 5.585, 19.46], [3.625, 8.029, 23.639], [1.955, 5.638, 19.565], [8.884, 10.286, 19.261], [10.483, 1.562, 16.752], [6.884, 4.083, 20.035], [3.635, 4.264, 19.922], [5.374, 6.88, 23.219], [4.999, 6.783, 17.676], [1.432, 7.41, 18.884], [3.797, 1.484, 19.553], [7.12, 0.331, 23.579], [3.627, 5.584, 23.591], [7.552, 8.825, 14.062], [2.053, 9.703, 17.953], [8.843, 1.717, 18.584], [3.624, 9.464, 22.102], [4.098, 1.91, 16.644], [9.236, 0.851, 15.204], [7.124, 5.584, 23.596], [2.446, 7.759, 16.47], [8.874, 8.35, 21.828], [7.084, 6.638, 19.299], [6.811, 8.018, 17.766], [5.374, 3.1, 21.825], [0.132, 5.585, 23.6], [1.87, 1.626, 23.211], [10.329, 6.305, 17.186], [5.522, 0.403, 16.597], [9.065, 5.965, 18.893], [8.281, 4.567, 17.77], [0.125, 9.466, 22.104], [0.119, 0.331, 23.58], [8.876, 6.883, 23.225], [2.008, 0.403, 19.51], [7.123, 4.218, 22.122], [6.187, 3.902, 14.725], [3.621, 2.774, 23.64], [0.128, 8.029, 23.638], [3.306, 8.311, 14.634], [4.952, 8.482, 13.561], [4.422, 0.153, 10.821], [2.307, 4.672, 17.73], [10.499, 8.764, 13.54], [1.548, 1.994, 18.303], [5.744, 5.379, 16.009], [8.002, 2.461, 13.328], [0.981, 5.007, 16.204], [9.442, 1.524, 13.548], [6.564, 10.091, 12.089], [10.014, 10.215, 17.53], [10.386, 3.443, 16.116], [0.442, 8.408, 17.228], [4.003, 10.18, 15.368], [5.262, 0.196, 19.697], [4.183, 5.995, 14.817], [8.455, 9.69, 15.292], [1.672, 5.758, 14.476], [1.748, 8.836, 13.693], [9.987, 8.697, 15.282], [5.413, 4.151, 17.792]]}, "structure_after_r2SCAN": {"cell_angstrom": [10.5, 10.5, 29.0], "elements": "Si O O Si O O O O O O O O O O Si O O O O Si O Si O Si O O O Si O O Si O Si Si O O O O O Si O O Si Si Si Si Si O O O O O O Si Si O O O Si Si Si Si O O O O O O Si Si O O O O O Hf O O Hf Hf O O O Hf Hf O Hf O Hf O O Hf O O O O O O O O O O Hf Hf O Hf O Hf Hf Hf O O Hf O O O O O O O O Hf O O O O O O Hf O O Hf O Hf Hf O Hf O Hf Hf Hf O O O Zr O O O Al O Zr O Zr Al O O O Zr O Al O Al O O O O", "tags": "0110000011001011011111110101001001100110111010111110011011000011000001101222211212122212221112222212212111211111211122111211212112221111222121221111111111111111111111", "positions_angstrom": [[5.218, 5.362, 8.12], [1.287, 5.994, 11.432], [8.101, 3.691, 9.524], [4.324, 3.213, 6.231], [1.137, 1.319, 6.046], [6.629, 0.207, 6.249], [0.399, 10.289, 8.201], [4.559, 6.758, 7.561], [2.712, 4.711, 9.706], [5.303, 1.615, 13.034], [2.836, 3.386, 5.589], [2.194, 7.564, 6.777], [0.708, 8.047, 10.069], [7.838, 1.337, 8.366], [1.688, 3.458, 9.425], [9.391, 6.022, 10.158], [4.456, 1.588, 6.36], [9.104, 9.447, 9.912], [6.423, 7.245, 11.878], [1.374, 1.46, 11.735], [5.643, 5.685, 9.666], [4.591, 9.646, 9.5], [9.416, 10.175, 12.624], [2.886, 4.788, 13.91], [0.028, 6.51, 5.628], [2.575, 0.972, 12.674], [10.154, 7.907, 7.782], [0.007, 6.876, 10.99], [5.563, 3.87, 5.355], [4.366, 4.037, 7.653], [6.418, 2.382, 14.032], [4.326, 9.26, 6.408], [7.028, 4.199, 6.056], [9.356, 4.71, 9.212], [9.78, 7.467, 12.273], [3.38, 8.829, 8.773], [7.637, 2.713, 6.265], [5.589, 8.406, 9.82], [4.64, 9.135, 17.668], [1.472, 2.885, 6.325], [3.834, 6.783, 11.053], [6.374, 1.606, 15.514], [6.26, 8.597, 12.84], [0.607, 7.782, 6.458], [2.787, 5.548, 11.098], [0.201, 0.11, 6.579], [9.583, 0.026, 11.011], [1.075, 0.872, 15.431], [6.783, 6.733, 16.041], [0.236, 2.069, 12.744], [8.846, 1.433, 10.776], [1.792, 2.91, 7.917], [9.182, 0.542, 6.268], [5.406, 7.003, 10.619], [7.748, 2.116, 9.784], [9.522, 5.233, 7.678], [6.346, 1.842, 10.576], [2.015, 2.407, 10.592], [10.381, 8.952, 9.014], [7.81, 1.194, 6.764], [5.103, 0.162, 6.801], [3.623, 8.076, 7.347], [0.15, 3.852, 9.62], [0.682, 0.234, 10.896], [5.194, 0.178, 8.409], [0.514, 9.245, 5.744], [6.644, 5.122, 7.352], [0.252, 3.848, 5.852], [9.777, 5.136, 6.091], [5.606, 0.8, 11.603], [3.251, 4.606, 12.354], [8.309, 4.967, 5.369], [-0.341, 9.551, 19.615], [4.855, 7.849, 21.426], [4.856, 5.13, 21.242], [1.358, 6.385, 22.824], [1.358, 5.131, 21.242], [7.046, 9.569, 16.68], [6.767, 2.672, 17.94], [4.853, 1.129, 22.815], [3.234, 6.373, 19.427], [3.103, -0.164, 23.18], [3.156, 9.166, 19.638], [6.604, 8.967, 21.712], [-0.394, 3.722, 21.729], [1.352, 2.604, 21.433], [2.978, 7.805, 17.983], [6.602, 2.276, 23.249], [8.352, 1.129, 22.818], [8.355, 2.608, 21.437], [2.68, 3.382, 14.697], [2.966, 2.609, 17.916], [6.497, 9.252, 19.485], [6.604, 7.531, 23.246], [1.348, -0.119, 21.228], [8.359, 5.136, 21.248], [8.352, -0.118, 21.229], [1.357, 7.851, 21.425], [8.544, 7.784, 18.12], [-0.397, 2.276, 23.251], [4.853, -0.122, 21.228], [5.64, 0.978, 18.227], [3.105, 3.719, 21.722], [2.709, 1.29, 14.582], [-0.474, 4.609, 19.314], [4.899, 5.205, 19.116], [3.107, 7.533, 23.244], [1.449, 5.269, 19.182], [8.375, 9.992, 18.837], [10.059, 1.393, 16.559], [6.425, 3.632, 19.596], [3.125, 3.859, 19.574], [4.856, 6.383, 22.824], [4.644, 6.555, 17.416], [1.014, 7.07, 18.524], [3.305, 1.078, 19.189], [6.602, -0.165, 23.185], [3.108, 5.088, 23.197], [7.234, 8.817, 14.091], [1.604, 9.387, 17.588], [8.417, 1.469, 18.179], [3.106, 8.968, 21.708], [3.753, 1.621, 16.406], [8.931, 0.648, 15.0], [6.606, 5.088, 23.202], [2.098, 7.473, 16.134], [8.356, 7.854, 21.434], [6.651, 6.261, 19.004], [6.366, 7.823, 17.658], [4.856, 2.603, 21.43], [-0.387, 5.089, 23.205], [1.352, 1.129, 22.816], [9.897, 6.013, 16.744], [5.208, 0.171, 16.328], [8.568, 5.627, 18.331], [7.606, 4.327, 17.176], [-0.393, 8.97, 21.71], [-0.4, -0.166, 23.185], [8.358, 6.386, 22.83], [1.511, 0.029, 19.162], [6.605, 3.722, 21.727], [5.966, 3.882, 14.437], [3.103, 2.277, 23.246], [-0.39, 7.532, 23.244], [3.058, 8.112, 14.362], [4.728, 8.388, 13.332], [4.349, 0.104, 10.799], [1.809, 4.322, 17.372], [10.277, 8.676, 13.361], [1.049, 1.704, 18.092], [5.559, 5.232, 15.816], [7.822, 2.332, 13.292], [0.607, 4.756, 15.773], [9.259, 1.388, 13.406], [6.501, 9.998, 11.988], [9.551, 9.93, 17.138], [9.988, 3.199, 15.749], [0.031, 8.121, 16.959], [3.728, 9.985, 15.103], [4.72, -0.194, 19.325], [3.955, 5.832, 14.649], [8.261, 9.515, 15.315], [1.464, 5.554, 14.155], [1.523, 8.746, 13.468], [9.733, 8.474, 15.05], [4.889, 3.88, 17.454]]}, "run_times": ["melt and quench of 2 cells with the learned potential PET-MAD, 64 runs (166 atoms): 2,160 to 4,729 s each on 4 vCPUs (Intel Xeon).", "r²SCAN relaxation, 128 runs (166 atoms): 83 to 837 s each on 16 vCPUs (AMD EPYC, Intel Xeon).", "HSE06 single point, 4 runs (166 atoms): 379 to 714 s each on 16 vCPUs (AMD EPYC, Intel Xeon)."]}